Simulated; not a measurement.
{"formula": "C6H4Cl2CoN2", "space_group": "Pnma", "property": "magnetic ordering temperature, exchange couplings and magnons", "method": {"name": "r²SCAN+rVV10 fit to collinear orders' energies, with a classical Monte Carlo", "program": "The DFT code and UppASD 6.0.2", "known_error": "On insulators in our tests, it came within a quarter of the measured ordering temperature for 8 of 17, and was mostly too high."}, "notes": ["These values belong to the calculated collinear order, which may well not be the real one, and another order would have others.", "The couplings are from the energies of collinear orders, with the relaxed crystal held. 15 runs were made, in cells of up to 180 atoms. The k-meshes have 18 to 40 points.", "The model leaves out anisotropy, which can hold a collinear order against a small gain.", "The Curie–Weiss temperature is much rougher than an ordering temperature, and can have the wrong sign where couplings compete.", "A coupling's neighbours are the number of such pairs that an atom of its first site has, on average.", "With the same couplings, quantum spins S would have mean-field and Curie–Weiss temperatures (S + 1)/S times as large as these classical ones.", "The remaining notes are on the crystal's structure and ground state.", "Without a U, the gap in r²SCAN+rVV10 of a compound with moments on an open d shell can be several times too narrow.", "r²SCAN+rVV10 can choose the wrong magnetic order, or give one to a crystal that really has none."], "caution": "Some of these results are doubtful; see the notes after them.", "structure": {"cell": {"a": 16.088, "b": 3.535, "c": 14.158}, "sites": [["Co", "4c", 0.0218, 0.25, 0.1115], ["C", "4c", 0.1145, 0.25, 0.2921], ["C", "4c", 0.167, 0.25, 0.4537], ["C", "4c", 0.1816, 0.25, 0.3545], ["C", "4c", 0.2035, 0.25, 0.1643], ["C", "4c", 0.2626, 0.25, 0.3186], ["C", "4c", 0.2731, 0.25, 0.2217], ["N", "4c", 0.1558, 0.25, 0.5343], ["N", "4c", 0.1257, 0.25, 0.1986], ["H", "4c", 0.0509, 0.25, 0.3174], ["H", "4c", 0.2094, 0.25, 0.0882], ["H", "4c", 0.3154, 0.25, 0.3659], ["H", "4c", 0.3342, 0.25, 0.1902], ["Cl", "4c", 0.0468, 0.25, 0.8065], ["Cl", "4c", 0.4121, 0.25, 0.5135]], "relaxed_in": "r²SCAN+rVV10", "starting_structure": "a measured one from the Crystallography Open Database"}, "values": {"curie_temperature_K": null, "mean_field_temperature_K": null, "curie_weiss_temperature_K": 27, "model_keeps_the_order": false, "magnon_bandwidth_meV": null, "mean_spins_with_what_they_induce_μB": {"Co": 3.0}, "chief_couplings": [{"pair": "Co–Co", "distance_Å": 3.54, "neighbours": 2, "J_meV": 3.67}, {"pair": "Co–Co", "distance_Å": 3.69, "neighbours": 2, "J_meV": 0.71}, {"pair": "Co–Co", "distance_Å": 6.21, "neighbours": 2, "J_meV": -0.17}, {"pair": "Co–Co", "distance_Å": 7.07, "neighbours": 2, "J_meV": -0.67}, {"pair": "Co–Co", "distance_Å": 8.95, "neighbours": 2, "J_meV": -0.01}, {"pair": "Co–Co", "distance_Å": 9.62, "neighbours": 4, "J_meV": -0.02}]}, "ground_state": {"method": "r²SCAN+rVV10", "program": "dft", "energy_above_hull_meV_per_atom": 253, "magnetic_order": "ferromagnetic", "kind_of_order_is_decided_in_this_method": false}, "notes_on_the_results": {"notes": ["They are fitted to E = −Σ J e·e over pairs of unit vectors, so a positive J favours parallel spins. There are 6 couplings, out to 9.6 Å, which take in those of longer bonds. The fit misses the energies by 0.00 meV per spin, where those energies span 8.0 meV per spin.", "All of one atom's couplings add up to: Co +7.03 meV.", "Cooled in UppASD, the model ends in another collinear order, 0.07 meV per spin below this order. That gain is 2.0% of the cooled state's energy. In that state the Co–Co pairs at 8.95 Å that are parallel in this order have a mean cosine of −1.00, and the Co–Co pairs at 9.62 Å that are parallel in this order have a mean cosine of −1.00.", "In a classical Monte Carlo (UppASD) the cooled state orders at 4.1 K, against 28 K in mean field. Since that state isn't the collinear order that was calculated, neither of its temperatures is given as a value. In one direction its order has next to no stiffness, since its layers or chains are hardly coupled or since couplings cancel, and a lone layer or chain of such spins never quite orders. So the Monte Carlo's figure is only an estimate: the temperature at which the order spreads across the finite sample that was simulated, or across one of its layers. Whether and where the real crystal orders would depend on its anisotropy and on quantum fluctuations, which are left out.", "The remaining notes are on the crystal's structure and ground state.", "The crystal's relaxation moved far from the starting structure.", "The magnetic order is undecided, since the lowest states are too close to rank with confidence."]}, "run_times": {"this_property": ["r²SCAN+rVV10 single point, 3 runs (60 atoms, 40 k-points, spin-polarised): 4.2 to 9.3 min each on 4 vCPUs (Intel Xeon), summing to 19 min.", "r²SCAN+rVV10 single point, 12 runs (spin-polarised): from 1.9 min (60 atoms, 40 k-points) to 18 min (180 atoms, 18 k-points) on 16 vCPUs (Intel Xeon), summing to 76 min.", "UppASD, classical Heisenberg Monte Carlo temperature scan with the model's ground state, 2 runs (4 spins and 28 couplings per cell, supercells of some thousands of spins): 24 to 89 s each on 16 vCPUs (AMD EPYC).", "Together these used 22 vCPU-hours."]}}